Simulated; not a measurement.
{"formula": "KNaMoO2F4", "space_group": "P4/nmm", "property": "surface energy and band edges", "of": {"face": "(1 1 1)", "termination": "O, with MoF3 at 0.80 Å beneath it as cut"}, "method": {"name": "r²SCAN on a slab, with HSE06 for the band edges that are marked so", "program": "dft", "known_error": "In our tests on ten faces, ionisation energies were on average 0.4 eV off in HSE06 and 0.8 in r²SCAN, and up to 1.1 and 1.7 too low (MgO), and seven faces' affinities 0.3 and 0.4 eV off on average, and up to 0.9 and 1.2; the surface energy is untested."}, "notes": ["The cut parts a slightly buckled plane of atoms, and a face that ends in the whole plane can have very different values.", "The slab is bare and stoichiometric. A learned potential (PET-OMat) chose its cut and starting positions, from which r²SCAN relaxed it, with its middle held. A reconstruction may have been missed.", "The remaining notes are on the crystal's structure and ground state.", "The gap in r²SCAN is typically 20 to 30% too narrow, by our tests."], "caution": "Some of these results are doubtful; see the notes after them.", "values": {"surface_energy_J_per_m2": 0.097, "ionisation_energy_eV": 7.16, "electron_affinity_eV": 5.19, "ionisation_energy_hse06_eV": 8.14, "electron_affinity_hse06_eV": 4.78, "gap_at_face_eV": 1.97, "tensile_surface_stress_averaged_over_directions_N_per_m": -0.1, "outer_atoms_move_out_from_slab_middle_A": {"O": 0.86}}, "structure": {"origin_choice": 2, "cell": {"a": 5.953, "c": 8.307}, "sites": [["K", "2a", 0.75, 0.25, 0], ["Na", "2c", 0.25, 0.25, 0.2755], ["Mo", "2c", 0.25, 0.25, 0.7593], ["O", "2c", 0.25, 0.25, 0.5489], ["O", "2c", 0.25, 0.25, 0.9789], ["F", "8j", 0.0206, 0.0206, 0.7673]], "relaxed_in": "r²SCAN", "starting_structure": "a calculated one from the Materials Project", "slab": {"atoms": 90, "thickness_A": 18.8, "surface_cell": {"a": 8.42, "b": 10.22, "gamma": 65.7}}}, "ground_state": {"method": "r²SCAN", "program": "dft", "energy_above_hull_meV_per_atom": 158, "magnetic_order": "none"}, "notes_on_the_results": {"notes": ["Relaxing moves O atoms by up to 2.0 Å, so the values are of a face that has rearranged, and may no longer end as it was cut.", "The face is weakly bound and r²SCAN lacks long-range dispersion forces, so its surface energy may be too low.", "The cut breaks 5.1 K–F (2.86 Å), 5.1 K–O (2.98 Å), 2.6 Mo–F (1.93 Å), 2.6 Na–F (2.31 Å) and 2.6 Na–O (2.46 Å) bonds per nm², for the two new faces together."]}, "run_times": {"this_property": ["The learned potential PET-OMat, first guess at the structure, which DFT may not use (18 atoms): 12 s on 4 vCPUs (Intel Xeon).", "The learned potential PET-OMat, screening and relaxations of candidate slabs, 3 runs (at most 128 atoms): from 90 s (1 face) to 17 min (12 faces) on 16 vCPUs, summing to 22 min.", "r²SCAN relaxation in a fixed cell, 7 runs (cell with vacuum): from 11 s (36 atoms, 9 k-points, 6 steps) to 2.4 min (126 atoms, 4 k-points, 17 steps) on 16 vCPUs (AMD EPYC), summing to 7.2 min.", "r²SCAN single point, 8 runs (cell with vacuum): from 11 s (54 atoms, 4 k-points) to 92 s (126 atoms, 4 k-points) on 16 vCPUs (AMD EPYC), summing to 4.6 min.", "r²SCAN single point, 5 runs: from 13 s (18 atoms, 48 k-points) to 35 s (36 atoms, 16 k-points, cell with vacuum) on 4 vCPUs, summing to 1.8 min.", "r²SCAN single point with band energies, 3 runs (cell with vacuum): from 23 s (54 atoms, 16 k-points, bands at 17 k-points) to 1.8 min (126 atoms, 4 k-points, bands at 14 k-points) on 16 vCPUs (AMD EPYC), summing to 3.0 min.", "r²SCAN single point with band energies (18 atoms, 32 k-points, bands at 1 k-point): 12 s on 4 vCPUs (AMD EPYC).", "HSE06 single point (18 atoms, 32 k-points): 19 s on 16 vCPUs (AMD EPYC).", "HSE06 single point, 2 runs (cell with vacuum): 24 s (36 atoms, 9 k-points) and 69 s (54 atoms, 4 k-points) on 16 vCPUs (AMD EPYC).", "Together these used 10 vCPU-hours.", "These runs were for 4 cuts of its faces together."]}}